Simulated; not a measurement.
{"formula": "Ca7SeBr12", "space_group": "R-3", "property": "Bader charges", "method": {"name": "r²SCAN+rVV10, with Bader's analysis of the density", "program": "our DFT code", "known_error": "In our tests on over 100 crystals, our DFT code's and VASP's mean charges of an element differed by 0.01 e in the median, and by about 0.3 e at most, in perchlorates, where our DFT code's match a calculation with all the electrons."}, "notes": ["A Bader charge is not an oxidation state: in a salt it's usually smaller, and in an alloy it also counts how the atoms share the space.", "Our own script averages the atoms' charges, and gives any maximum of the density on a bond between two like atoms of a non-metal or metalloid to those atoms.", "The remaining notes are on the crystal's structure and ground state.", "The gap of a halide in r²SCAN+rVV10 is typically 25 to 35% too narrow, by our tests."], "values": {"mean_charges_e": {"Ca": 1.55, "Se": -1.48, "Br": -0.78}, "mean_basin_volumes_Å3": {"Ca": 13.7, "Se": 38.0, "Br": 42.0}}, "structure": {"cell": {"a": 14.854, "c": 10.212}, "sites": [["Ca", "3a", 0, 0, 0], ["Ca", "18f", 0.0453, 0.1812, 0.3314], ["Se", "3b", 0, 0, 0.5], ["Br", "18f", 0.0284, 0.5864, 0.1606], ["Br", "18f", 0.0452, 0.1731, 0.8308]], "relaxed_in": "r²SCAN+rVV10", "starting_structure": "a calculated one from the Alexandria database"}, "ground_state": {"method": "r²SCAN+rVV10", "program": "our DFT code", "energy_above_hull_meV_per_atom": 20, "magnetic_order": "none"}, "run_times": {"this_property": ["Our DFT code, r²SCAN+rVV10 single point with Bader charges (20 atoms, 4×4×4 k-mesh): 21 s on 16 vCPUs (Intel Xeon)."]}}